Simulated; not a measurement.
{"formula": "Ta2VS6", "space_group": "C2/m", "property": "Bader charges", "method": {"name": "r²SCAN+rVV10, with Bader's analysis of the density", "program": "our DFT code", "known_error": "In our tests on over 100 crystals, our DFT code's and VASP's mean charges of an element differed by 0.01 e in the median, and by about 0.3 e at most, in perchlorates, where our DFT code's match a calculation with all the electrons."}, "notes": ["A Bader charge is not an oxidation state: in a salt it's usually smaller, and in an alloy it also counts how the atoms share the space.", "Our own script averages the atoms' charges, and gives any maximum of the density on a bond between two like atoms of a non-metal or metalloid to those atoms.", "Electrons between the atoms, as in an electride, count as an atom's unless the density has a maximum there.", "The values leave out spin–orbit coupling.", "The remaining notes are on the crystal's structure and ground state.", "Without a U, r²SCAN+rVV10 can turn an insulating sulfide or selenide with moments into a metal, as r²SCAN did GaV₄S₈ in our tests, though most such metals had no gap in HSE06 either.", "r²SCAN+rVV10 can give a metal moments that are too large, or that the real one lacks, and can choose the wrong order."], "caution": "The crystal's structure or ground state is in some doubt; see the notes after the results.", "values": {"mean_charges_e": {"Ta": 2.12, "V": 1.43, "S": -0.95}, "mean_basin_volumes_Å3": {"Ta": 11.8, "V": 9.6, "S": 24.5}}, "structure": {"cell": {"a": 15.62, "b": 3.401, "c": 7.135, "beta": 107.85}, "sites": [["Ta", "4i", 0.3484, 0, 0.6828], ["V", "2a", 0, 0, 0], ["S", "4i", 0.1634, 0, 0.0817], ["S", "4i", 0.1718, 0, 0.5768], ["S", "4i", 0.5034, 0, 0.754]], "relaxed_in": "r²SCAN+rVV10", "starting_structure": "a calculated one from the Alexandria database"}, "ground_state": {"method": "r²SCAN+rVV10", "program": "our DFT code", "energy_above_hull_meV_per_atom": 0, "magnetic_order": "antiferromagnetic"}, "notes_on_the_results": {"notes": ["The remaining notes are on the crystal's structure and ground state.", "In its magnetic order, a distortion shifts atoms by up to 0.01 Å, which is averaged out in the structure that is given."]}, "run_times": {"this_property": ["Our DFT code, r²SCAN+rVV10 single point with Bader charges (18 atoms, 320 k-points, spin-polarised): 59 s on 16 vCPUs (AMD EPYC)."]}}